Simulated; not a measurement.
{"formula": "YCuSeS", "space_group": "P3m1", "property": "band gap", "method": {"name": "HSE06, without phonons or spin–orbit coupling, but for the values that name the coupling", "program": "dft", "known_error": "In our tests on 80 compounds of Cu or Ag, HSE06 missed the measured gap by 0.35 eV on average, and was usually too narrow."}, "values": {"band_gap_eV": 2.2, "gap_type": "indirect", "valence_top_at": "Γ", "conduction_bottom_at": "L", "least_direct_gap_eV": 2.78, "least_direct_gap_at": "Γ", "band_gap_with_spin_orbit_eV": 2.16}, "structure": {"cell": {"a": 4.033, "c": 6.194}, "sites": [["Y", "1a", 0, 0, 0], ["Cu", "1b", "1/3", "2/3", 0.413], ["Se", "1c", "2/3", "1/3", 0.2867], ["S", "1b", "1/3", "2/3", 0.7812]], "relaxed_in": "r²SCAN", "starting_structure": "a calculated one, made by putting other elements into a structure from the Materials Project or the Crystallography Open Database and relaxing it with the learned potential PET-OMat"}, "ground_state": {"method": "r²SCAN", "program": "dft", "energy_above_hull_meV_per_atom": 3, "band_gap_eV": 1.49, "magnetic_order": "none"}, "notes_on_the_results": {"notes": ["The gap with spin–orbit coupling is HSE06's, less the 0.04 eV that the coupling takes from the gap in r²SCAN on this structure."]}, "run_times": {"this_property": ["HSE06 single point with band energies (4 atoms, 240 k-points, bands at 3 k-points): 24 s on 16 vCPUs (AMD EPYC).", "r²SCAN+SOC single point with band energies (4 atoms, 144 k-points, with a search for the band edges over many further k-points): 8 s on 16 vCPUs (AMD EPYC).", "Together these used 8.5 vCPU-minutes.", "Of these, the runs added for a study of the band edges with spin–orbit coupling (methods run: r²SCAN+SOC) used 2.1 vCPU-minutes.", "A calculation may also rest on runs that weren't added for it."]}}